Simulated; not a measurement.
{"material": "amorphous Ga₀.₇Ba₀.₃O₁.₃₅ on GaN", "family": "amorphous insulators on GaN and silicon carbide", "design": {"channel": "GaN", "host": "Ga", "guest": "Ba", "share": 0.3, "nitrogen": 0}, "what": "one periodic stack of amorphous Ga₀.₇Ba₀.₃O₁.₃₅ and GaN(0001), with two interfaces", "formula": "Ba15Ga156H18N120O78", "method": "Quenched from the melt with the learned potential PET-MAD, and partly relaxed in r²SCAN with the channel's inner planes held. The barriers use this stack's line-up, HSE06 edges for the channel, and dielectric-dependent PBE0 edges for the vibrating glass. The channel is two mirrored halves, whose backs are capped with hydrogen and face each other across a gap.", "check_against_measurements": {"summary": "Barriers for holes were compared with 18 photoemission values from three groups, mostly of simple oxides on GaN. A change of insulator within one group's values was 0.63 eV off, against 1.03 eV for predicting no change, but among the metal oxides alone it was hardly better than predicting no change. Barriers for electrons failed the same check (1.6 eV off, no better than no change), and oxynitrides, the interface's own dipole and the other properties are unchecked.", "properties": {"barrier for holes": {"bar": "missed, with an error in a change of 0.63 eV, where 0.5 was allowed and predicting no change gives 1.03", "least_change_taken_as_resolved": "0.65 eV"}}, "failed": {"barrier for electrons": "an error in a change of 1.63 eV, against a bar of 0.50 and 1.60 for predicting no change"}}, "known_limit": "Against 12 measured cases on GaN and SiC, ten of this method's conduction edges were within about 0.8 eV, as often high as low. MgO's was about 3 eV too low, and that of an oxide of Al and Ti 1.5 eV too high. So a change in the barrier for electrons between insulators was no better than predicting none.", "caveats": ["By our own rule, a cell is partly crystallised if its cations' strongest Bragg peak is over half a perfect crystal's. Glassy ones have 0.15 to 0.4 of it, and some lie between.", "The hybrid's gaps of these glasses can miss those of real films by about 2 eV either way. Silica's is 9.9 eV against a measured 8.9 (Afanas'ev and Stesmans, 2000), and MgO's barriers on GaN are 2.3 eV for holes and 0.1 for electrons, against a measured 1.2 and 2.8 (Supardan and colleagues, 2019)."], "against_photoemission": "This very pair wasn't compared. In the check's Ga₂O₃ on GaN, the insulator's conduction edge over the channel's valence edge is 0.38 eV below one group's measured value, and the barrier for holes is within 0.1 eV of one group's measured value. This design may miss by another amount.", "quench_ps": 13.8, "partly_crystallised": false, "strongest_bragg_peak_of_the_cations": 0.173, "barriers_ev": {"electrons": 1.517, "holes": 0.394}, "r2scan_gap_at_one_k_point_ev": 1.672, "largest_force_left_ev_angstrom": 0.098, "structure_from_learned_potential": {"lattice_angstrom": [[9.567, 5.524, 0.0], [-9.567, 5.524, 0.0], [0.0, 0.0, 49.755]], "sites_fractional": [["Ga", 0.9953, 0.4966, 0.5635], ["Ga", 0.1625, 0.8303, 0.5559], ["Ga", 0.9977, 0.9957, 0.5637], ["Ga", 0.1648, 0.3314, 0.5645], ["Ga", 0.3321, 0.6729, 0.567], ["Ga", 0.3278, 0.1655, 0.5636], ["Ga", 0.4985, 0.5009, 0.5574], ["Ga", 0.6678, 0.833, 0.5657], ["Ga", 0.501, 0.0034, 0.565], ["Ga", 0.6657, 0.3335, 0.5637], ["Ga", 0.8284, 0.6592, 0.565], ["Ga", 0.8347, 0.167, 0.5649], ["N", 0.1642, 0.6638, 0.5505], ["N", 0.3312, 0.9998, 0.5509], ["N", 0.164, 0.1652, 0.5505], ["N", 0.3314, 0.5038, 0.5521], ["N", 0.4999, 0.8356, 0.5523], ["N", 0.496, 0.3311, 0.5507], ["N", 0.6669, 0.6658, 0.5505], ["N", 0.8332, 0.9988, 0.5513], ["N", 0.6671, 0.1675, 0.5512], ["N", 0.8297, 0.497, 0.5502], ["N", 0.9932, 0.8267, 0.5503], ["N", 0.0012, 0.3331, 0.5509], ["Ga", 0.1665, 0.664, 0.511], ["Ga", 0.3354, 0.0017, 0.511], ["Ga", 0.166, 0.1666, 0.5117], ["Ga", 0.3311, 0.5006, 0.5117], ["Ga", 0.5003, 0.8336, 0.5128], ["Ga", 0.5001, 0.332, 0.511], ["Ga", 0.6685, 0.6686, 0.5112], ["Ga", 0.833, 0.0001, 0.5123], ["Ga", 0.6675, 0.1667, 0.5121], ["Ga", 0.833, 0.4998, 0.5116], ["Ga", 0.9971, 0.8326, 0.5108], ["Ga", 0.9996, 0.3325, 0.512], ["N", 0.0, 0.5, 0.4989], ["N", 0.1667, 0.8333, 0.4989], ["N", 0.0, 0.0, 0.4989], ["N", 0.1667, 0.3333, 0.4989], ["N", 0.3333, 0.6667, 0.4989], ["N", 0.3333, 0.1667, 0.4989], ["N", 0.5, 0.5, 0.4989], ["N", 0.6667, 0.8333, 0.4989], ["N", 0.5, 0.0, 0.4989], ["N", 0.6667, 0.3333, 0.4989], ["N", 0.8333, 0.6667, 0.4989], ["N", 0.8333, 0.1667, 0.4989], ["Ga", 0.0, 0.5, 0.4595], ["Ga", 0.1667, 0.8333, 0.4595], ["Ga", 0.0, 0.0, 0.4595], ["Ga", 0.1667, 0.3333, 0.4595], ["Ga", 0.3333, 0.6667, 0.4595], ["Ga", 0.3333, 0.1667, 0.4595], ["Ga", 0.5, 0.5, 0.4595], ["Ga", 0.6667, 0.8333, 0.4595], ["Ga", 0.5, 0.0, 0.4595], ["Ga", 0.6667, 0.3333, 0.4595], ["Ga", 0.8333, 0.6667, 0.4595], ["Ga", 0.8333, 0.1667, 0.4595], ["N", 0.1667, 0.6667, 0.4467], ["N", 0.3333, 1.0, 0.4467], ["N", 0.1667, 0.1667, 0.4467], ["N", 0.3333, 0.5, 0.4467], ["N", 0.5, 0.8333, 0.4467], ["N", 0.5, 0.3333, 0.4467], ["N", 0.6667, 0.6667, 0.4467], ["N", 0.8333, 1.0, 0.4467], ["N", 0.6667, 0.1667, 0.4467], ["N", 0.8333, 0.5, 0.4467], ["N", 0.0, 0.8333, 0.4467], ["N", 1.0, 0.3333, 0.4467], ["Ga", 0.1667, 0.6667, 0.4073], ["Ga", 0.3333, 1.0, 0.4073], ["Ga", 0.1667, 0.1667, 0.4073], ["Ga", 0.3333, 0.5, 0.4073], ["Ga", 0.5, 0.8333, 0.4073], ["Ga", 0.5, 0.3333, 0.4073], ["Ga", 0.6667, 0.6667, 0.4073], ["Ga", 0.8333, 1.0, 0.4073], ["Ga", 0.6667, 0.1667, 0.4073], ["Ga", 0.8333, 0.5, 0.4073], ["Ga", 0.0, 0.8333, 0.4073], ["Ga", 1.0, 0.3333, 0.4073], ["N", 0.0, 0.5, 0.3945], ["N", 0.1667, 0.8333, 0.3945], ["N", 0.0, 0.0, 0.3945], ["N", 0.1667, 0.3333, 0.3945], ["N", 0.3333, 0.6667, 0.3945], ["N", 0.3333, 0.1667, 0.3945], ["N", 0.5, 0.5, 0.3945], ["N", 0.6667, 0.8333, 0.3945], ["N", 0.5, 0.0, 0.3945], ["N", 0.6667, 0.3333, 0.3945], ["N", 0.8333, 0.6667, 0.3945], ["N", 0.8333, 0.1667, 0.3945], ["Ga", 0.0, 0.5, 0.3551], ["Ga", 0.1667, 0.8333, 0.3551], ["Ga", 0.0, 0.0, 0.3551], ["Ga", 0.1667, 0.3333, 0.3551], ["Ga", 0.3333, 0.6667, 0.3551], ["Ga", 0.3333, 0.1667, 0.3551], ["Ga", 0.5, 0.5, 0.3551], ["Ga", 0.6667, 0.8333, 0.3551], ["Ga", 0.5, 0.0, 0.3551], ["Ga", 0.6667, 0.3333, 0.3551], ["Ga", 0.8333, 0.6667, 0.3551], ["Ga", 0.8333, 0.1667, 0.3551], ["N", 0.1667, 0.6667, 0.3423], ["N", 0.3333, 1.0, 0.3423], ["N", 0.1667, 0.1667, 0.3423], ["N", 0.3333, 0.5, 0.3423], ["N", 0.5, 0.8333, 0.3423], ["N", 0.5, 0.3333, 0.3423], ["N", 0.6667, 0.6667, 0.3423], ["N", 0.8333, 1.0, 0.3423], ["N", 0.6667, 0.1667, 0.3423], ["N", 0.8333, 0.5, 0.3423], ["N", 0.0, 0.8333, 0.3423], ["N", 1.0, 0.3333, 0.3423], ["H", 0.3333, 1.0, 0.3218], ["H", 0.1667, 0.1667, 0.3218], ["H", 0.3333, 0.5, 0.3218], ["H", 0.5, 0.8333, 0.3218], ["H", 0.6667, 0.6667, 0.3218], ["H", 0.6667, 0.1667, 0.3218], ["H", 0.8333, 0.5, 0.3218], ["H", 0.0, 0.8333, 0.3218], ["H", 1.0, 0.3333, 0.3218], ["Ga", 0.0002, 0.5047, 0.0006], ["Ga", 0.1688, 0.8344, 0.0015], ["Ga", 0.0007, 0.9995, 0.0016], ["Ga", 0.1715, 0.3343, 0.003], ["Ga", 0.3371, 0.6648, 0.0011], ["Ga", 0.3352, 0.165, 0.001], ["Ga", 0.5, 0.496, 0.9999], ["Ga", 0.6647, 0.8337, 0.0008], ["Ga", 0.502, 0.9987, 0.0006], ["Ga", 0.6686, 0.3348, 0.9998], ["Ga", 0.8331, 0.6678, 0.0], ["Ga", 0.8411, 0.1731, 0.9979], ["N", 0.1702, 0.6673, 0.0127], ["N", 0.3359, 0.999, 0.0136], ["N", 0.1676, 0.1635, 0.0137], ["N", 0.3372, 0.5001, 0.0142], ["N", 0.5009, 0.8332, 0.0137], ["N", 0.5003, 0.3315, 0.0137], ["N", 0.666, 0.6665, 0.0122], ["N", 0.8333, 0.0029, 0.0124], ["N", 0.6716, 0.1663, 0.0116], ["N", 0.8339, 0.5032, 0.0134], ["N", 0.0006, 0.8332, 0.0134], ["N", 0.0032, 0.3382, 0.0129], ["Ga", 0.1672, 0.6665, 0.0523], ["Ga", 0.3339, 0.0001, 0.0526], ["Ga", 0.1672, 0.1659, 0.0528], ["Ga", 0.3346, 0.5004, 0.0529], ["Ga", 0.5002, 0.8334, 0.0526], ["Ga", 0.5003, 0.3333, 0.0523], ["Ga", 0.6665, 0.6663, 0.052], ["Ga", 0.8331, 0.001, 0.052], ["Ga", 0.6678, 0.1668, 0.0515], ["Ga", 0.8331, 0.5004, 0.0523], ["Ga", 0.9998, 0.833, 0.0525], ["Ga", 0.9997, 0.3338, 0.0522], ["N", 0.0, 0.5, 0.0651], ["N", 0.1667, 0.8333, 0.0651], ["N", 0.0, 0.0, 0.0651], ["N", 0.1667, 0.3333, 0.0651], ["N", 0.3333, 0.6667, 0.0651], ["N", 0.3333, 0.1667, 0.0651], ["N", 0.5, 0.5, 0.0651], ["N", 0.6667, 0.8333, 0.0651], ["N", 0.5, 0.0, 0.0651], ["N", 0.6667, 0.3333, 0.0651], ["N", 0.8333, 0.6667, 0.0651], ["N", 0.8333, 0.1667, 0.0651], ["Ga", 0.0, 0.5, 0.1044], ["Ga", 0.1667, 0.8333, 0.1044], ["Ga", 0.0, 0.0, 0.1044], ["Ga", 0.1667, 0.3333, 0.1044], ["Ga", 0.3333, 0.6667, 0.1044], ["Ga", 0.3333, 0.1667, 0.1044], ["Ga", 0.5, 0.5, 0.1044], ["Ga", 0.6667, 0.8333, 0.1044], ["Ga", 0.5, 0.0, 0.1044], ["Ga", 0.6667, 0.3333, 0.1044], ["Ga", 0.8333, 0.6667, 0.1044], ["Ga", 0.8333, 0.1667, 0.1044], ["N", 0.1667, 0.6667, 0.1173], ["N", 0.3333, 1.0, 0.1173], ["N", 0.1667, 0.1667, 0.1173], ["N", 0.3333, 0.5, 0.1173], ["N", 0.5, 0.8333, 0.1173], ["N", 0.5, 0.3333, 0.1173], ["N", 0.6667, 0.6667, 0.1173], ["N", 0.8333, 1.0, 0.1173], ["N", 0.6667, 0.1667, 0.1173], ["N", 0.8333, 0.5, 0.1173], ["N", 0.0, 0.8333, 0.1173], ["N", 1.0, 0.3333, 0.1173], ["Ga", 0.1667, 0.6667, 0.1566], ["Ga", 0.3333, 1.0, 0.1566], ["Ga", 0.1667, 0.1667, 0.1566], ["Ga", 0.3333, 0.5, 0.1566], ["Ga", 0.5, 0.8333, 0.1566], ["Ga", 0.5, 0.3333, 0.1566], ["Ga", 0.6667, 0.6667, 0.1566], ["Ga", 0.8333, 1.0, 0.1566], ["Ga", 0.6667, 0.1667, 0.1566], ["Ga", 0.8333, 0.5, 0.1566], ["Ga", 0.0, 0.8333, 0.1566], ["Ga", 1.0, 0.3333, 0.1566], ["N", 0.0, 0.5, 0.1695], ["N", 0.1667, 0.8333, 0.1695], ["N", 0.0, 0.0, 0.1695], ["N", 0.1667, 0.3333, 0.1695], ["N", 0.3333, 0.6667, 0.1695], ["N", 0.3333, 0.1667, 0.1695], ["N", 0.5, 0.5, 0.1695], ["N", 0.6667, 0.8333, 0.1695], ["N", 0.5, 0.0, 0.1695], ["N", 0.6667, 0.3333, 0.1695], ["N", 0.8333, 0.6667, 0.1695], ["N", 0.8333, 0.1667, 0.1695], ["Ga", 0.0, 0.5, 0.2088], ["Ga", 0.1667, 0.8333, 0.2088], ["Ga", 0.0, 0.0, 0.2088], ["Ga", 0.1667, 0.3333, 0.2088], ["Ga", 0.3333, 0.6667, 0.2088], ["Ga", 0.3333, 0.1667, 0.2088], ["Ga", 0.5, 0.5, 0.2088], ["Ga", 0.6667, 0.8333, 0.2088], ["Ga", 0.5, 0.0, 0.2088], ["Ga", 0.6667, 0.3333, 0.2088], ["Ga", 0.8333, 0.6667, 0.2088], ["Ga", 0.8333, 0.1667, 0.2088], ["N", 0.1667, 0.6667, 0.2217], ["N", 0.3333, 1.0, 0.2217], ["N", 0.1667, 0.1667, 0.2217], ["N", 0.3333, 0.5, 0.2217], ["N", 0.5, 0.8333, 0.2217], ["N", 0.5, 0.3333, 0.2217], ["N", 0.6667, 0.6667, 0.2217], ["N", 0.8333, 1.0, 0.2217], ["N", 0.6667, 0.1667, 0.2217], ["N", 0.8333, 0.5, 0.2217], ["N", 0.0, 0.8333, 0.2217], ["N", 1.0, 0.3333, 0.2217], ["H", 0.3333, 1.0, 0.2422], ["H", 0.1667, 0.1667, 0.2422], ["H", 0.3333, 0.5, 0.2422], ["H", 0.5, 0.8333, 0.2422], ["H", 0.6667, 0.6667, 0.2422], ["H", 0.6667, 0.1667, 0.2422], ["H", 0.8333, 0.5, 0.2422], ["H", 0.0, 0.8333, 0.2422], ["H", 1.0, 0.3333, 0.2422], ["Ga", 0.9076, 0.5012, 0.6763], ["O", 0.6251, 0.5854, 0.7922], ["Ga", 0.9432, 0.3812, 0.9401], ["O", 0.7916, 0.3551, 0.6438], ["Ga", 0.2181, 0.7782, 0.6999], ["O", 0.0287, 0.8391, 0.7406], ["O", 0.7228, 0.4384, 0.7549], ["O", 0.3664, 0.4699, 0.9126], ["O", 0.7671, 0.8644, 0.7587], ["O", 0.5215, 0.3792, 0.861], ["Ga", 0.4772, 0.2268, 0.8809], ["O", 0.8259, 0.6422, 0.6013], ["Ba", 0.1035, 0.9634, 0.8923], ["O", 0.9844, 0.0066, 0.964], ["O", 0.0571, 0.608, 0.7042], ["Ga", 0.0441, 0.1824, 0.9486], ["Ga", 0.7856, 0.2006, 0.6302], ["Ba", 0.3258, 0.3044, 0.8305], ["O", 0.1216, 0.1104, 0.6492], ["Ga", 0.4995, 0.8219, 0.9452], ["O", 0.3255, 0.7574, 0.6725], ["O", 0.4351, 0.2813, 0.7866], ["O", 0.3894, 0.8593, 0.8608], ["O", 0.05, 0.6236, 0.8301], ["O", 0.3366, 0.987, 0.9125], ["Ba", 0.6604, 0.5625, 0.894], ["O", 0.3107, 0.6861, 0.6025], ["Ba", 0.9312, 0.1297, 0.6902], ["O", 0.5781, 0.685, 0.6698], ["O", 0.0175, 0.8797, 0.8454], ["O", 0.7651, 0.1092, 0.7263], ["O", 0.9567, 0.7573, 0.7921], ["Ga", 0.7393, 0.1752, 0.8964], ["Ba", 0.3365, 0.2685, 0.6785], ["O", 0.1658, 0.8398, 0.964], ["O", 0.7281, 0.0688, 0.6556], ["Ga", 0.7331, 0.0284, 0.7581], ["O", 0.6479, 0.9852, 0.9106], ["O", 0.983, 0.5287, 0.9637], ["O", 0.8514, 0.1193, 0.8772], ["Ga", 0.6845, 0.7473, 0.7019], ["O", 0.7461, 0.4397, 0.6951], ["O", 0.4938, 0.0315, 0.6013], ["O", 0.9557, 0.6267, 0.6481], ["Ga", 0.9461, 0.8804, 0.7684], ["O", 0.8539, 0.7081, 0.9626], ["O", 0.3985, 0.7718, 0.9148], ["Ga", 0.6182, 0.4187, 0.7852], ["O", 0.7895, 0.6047, 0.8476], ["O", 0.0093, 0.7031, 0.9117], ["O", 0.2815, 0.491, 0.6932], ["Ga", 0.931, 0.071, 0.8049], ["O", 0.4456, 0.6553, 0.7656], ["Ba", 0.99, 0.5802, 0.7586], ["O", 0.0354, 0.9837, 0.5991], ["O", 0.3277, 0.0975, 0.8594], ["Ga", 0.8614, 0.504, 0.8328], ["O", 0.6728, 0.8108, 0.601], ["Ga", 0.4466, 0.7903, 0.7442], ["Ga", 0.0048, 0.6921, 0.9468], ["Ba", 0.1476, 0.4894, 0.6329], ["O", 0.095, 0.1781, 0.9145], ["O", 0.0936, 0.4159, 0.7411], ["Ga", 0.0809, 0.8012, 0.8201], ["O", 0.6963, 0.7941, 0.8639], ["Ga", 0.3907, 0.9995, 0.8394], ["Ga", 0.0494, 0.9307, 0.709], ["O", 0.4727, 0.958, 0.9637], ["Ga", 0.7536, 0.93, 0.8891], ["O", 0.5423, 0.7921, 0.7131], ["O", 0.8355, 0.8642, 0.913], ["O", 0.8671, 0.8601, 0.693], ["O", 0.5442, 0.9437, 0.7663], ["Ba", 0.5372, 0.8161, 0.8163], ["O", 0.4816, 0.4661, 0.963], ["Ba", 0.3644, 0.0423, 0.7658], ["Ga", 0.4196, 0.6701, 0.6865], ["Ga", 0.1115, 0.4683, 0.707], ["O", 0.1341, 0.1205, 0.7137], ["O", 0.8346, 0.3442, 0.9111], ["O", 0.3727, 0.654, 0.965], ["Ga", 0.8258, 0.7833, 0.839], ["O", 0.9776, 0.4862, 0.5995], ["Ga", 0.8267, 0.8518, 0.9486], ["Ba", 0.5251, 0.8543, 0.6308], ["O", 0.798, 0.8942, 0.8149], ["Ba", 0.2418, 0.3067, 0.7507], ["O", 0.8092, 0.1342, 0.791], ["O", 0.1742, 0.9062, 0.6877], ["Ba", 0.8406, 0.8211, 0.6357], ["O", 0.6509, 0.3418, 0.6006], ["O", 0.2974, 0.8056, 0.7335], ["O", 0.6368, 0.6077, 0.7275], ["Ga", 0.8434, 0.5034, 0.6186], ["O", 0.9873, 0.3819, 0.6788], ["O", 0.8981, 0.2147, 0.9608], ["Ga", 0.507, 0.3182, 0.9493], ["O", 0.8484, 0.1605, 0.6011], ["O", 0.1402, 0.3933, 0.8693], ["Ba", 0.2089, 0.9036, 0.6374], ["Ba", 0.618, 0.1643, 0.692], ["O", 0.3294, 0.1694, 0.6011], ["O", 0.8539, 0.3227, 0.8428], ["Ga", 0.3287, 0.4875, 0.9473], ["Ga", 0.4979, 0.1893, 0.6164], ["O", 0.1232, 0.4445, 0.9279], ["Ga", 0.7296, 0.2146, 0.8142], ["O", 0.5559, 0.0707, 0.8199], ["O", 0.574, 0.1282, 0.8801], ["O", 0.4469, 0.1401, 0.6508], ["Ga", 0.9757, 0.2621, 0.8541], ["O", 0.6637, 0.8399, 0.9626], ["O", 0.1958, 0.3246, 0.9667], ["O", 0.3544, 0.149, 0.964], ["O", 0.7441, 0.3864, 0.8056], ["O", 0.0448, 0.067, 0.7784], ["Ga", 0.4589, 0.937, 0.8947], ["Ga", 0.1544, 0.1559, 0.6143], ["Ga", 0.6211, 0.6736, 0.762], ["Ga", 0.1845, 0.3601, 0.9024], ["O", 0.6673, 0.342, 0.964], ["O", 0.0456, 0.1986, 0.8288], ["O", 0.2657, 0.9128, 0.8114], ["Ga", 0.6402, 0.4374, 0.7236], ["Ba", 0.1635, 0.6364, 0.8835], ["O", 0.4706, 0.2783, 0.7205], ["Ga", 0.3313, 0.9839, 0.9482], ["O", 0.1783, 0.3205, 0.6011], ["O", 0.5074, 0.3055, 0.9141]]}, "structure_after_r2scan": {"lattice_angstrom": [[9.567, 5.524, 0.0], [-9.567, 5.524, 0.0], [0.0, 0.0, 49.755]], "sites_fractional": [["Ga", 0.9949, 0.4969, 0.5639], ["Ga", 0.1624, 0.8315, 0.5567], ["Ga", 0.9982, 0.9975, 0.5632], ["Ga", 0.164, 0.3317, 0.5647], ["Ga", 0.3343, 0.6772, 0.5667], ["Ga", 0.3287, 0.1676, 0.5633], ["Ga", 0.4994, 0.5017, 0.558], ["Ga", 0.6685, 0.8338, 0.5658], ["Ga", 0.5, 0.006, 0.5649], ["Ga", 0.6664, 0.3362, 0.5637], ["Ga", 0.83, 0.6621, 0.5648], ["Ga", 0.8328, 0.168, 0.5667], ["N", 0.1637, 0.6645, 0.5506], ["N", 0.3302, 0.001, 0.5506], ["N", 0.1649, 0.1677, 0.5502], ["N", 0.3317, 0.5048, 0.5525], ["N", 0.502, 0.8392, 0.552], ["N", 0.4966, 0.3326, 0.5502], ["N", 0.6671, 0.6666, 0.5504], ["N", 0.8333, 0.0019, 0.5517], ["N", 0.6677, 0.1698, 0.5514], ["N", 0.8311, 0.499, 0.5501], ["N", 0.9941, 0.8288, 0.5499], ["N", 0.9992, 0.3321, 0.5514], ["Ga", 0.1662, 0.6643, 0.5114], ["Ga", 0.335, 0.0016, 0.5111], ["Ga", 0.1662, 0.167, 0.5117], ["Ga", 0.3312, 0.5006, 0.5121], ["Ga", 0.5008, 0.8344, 0.5129], ["Ga", 0.5002, 0.3324, 0.5111], ["Ga", 0.6685, 0.6686, 0.5114], ["Ga", 0.8328, 0.0009, 0.5127], ["Ga", 0.6679, 0.1671, 0.5125], ["Ga", 0.8332, 0.5, 0.5118], ["Ga", 0.9974, 0.8327, 0.5109], ["Ga", 0.9989, 0.332, 0.5125], ["N", 0.0, 0.5, 0.4989], ["N", 0.1667, 0.8333, 0.4989], ["N", 0.0, 0.0, 0.4989], ["N", 0.1667, 0.3333, 0.4989], ["N", 0.3333, 0.6667, 0.4989], ["N", 0.3333, 0.1667, 0.4989], ["N", 0.5, 0.5, 0.4989], ["N", 0.6667, 0.8333, 0.4989], ["N", 0.5, 0.0, 0.4989], ["N", 0.6667, 0.3333, 0.4989], ["N", 0.8333, 0.6667, 0.4989], ["N", 0.8333, 0.1667, 0.4989], ["Ga", 0.0, 0.5, 0.4595], ["Ga", 0.1667, 0.8333, 0.4595], ["Ga", 0.0, 0.0, 0.4595], ["Ga", 0.1667, 0.3333, 0.4595], ["Ga", 0.3333, 0.6667, 0.4595], ["Ga", 0.3333, 0.1667, 0.4595], ["Ga", 0.5, 0.5, 0.4595], ["Ga", 0.6667, 0.8333, 0.4595], ["Ga", 0.5, 0.0, 0.4595], ["Ga", 0.6667, 0.3333, 0.4595], ["Ga", 0.8333, 0.6667, 0.4595], ["Ga", 0.8333, 0.1667, 0.4595], ["N", 0.1667, 0.6667, 0.4467], ["N", 0.3333, 1.0, 0.4467], ["N", 0.1667, 0.1667, 0.4467], ["N", 0.3333, 0.5, 0.4467], ["N", 0.5, 0.8333, 0.4467], ["N", 0.5, 0.3333, 0.4467], ["N", 0.6667, 0.6667, 0.4467], ["N", 0.8333, 1.0, 0.4467], ["N", 0.6667, 0.1667, 0.4467], ["N", 0.8333, 0.5, 0.4467], ["N", 0.0, 0.8333, 0.4467], ["N", 1.0, 0.3333, 0.4467], ["Ga", 0.1667, 0.6667, 0.4073], ["Ga", 0.3333, 1.0, 0.4073], ["Ga", 0.1667, 0.1667, 0.4073], ["Ga", 0.3333, 0.5, 0.4073], ["Ga", 0.5, 0.8333, 0.4073], ["Ga", 0.5, 0.3333, 0.4073], ["Ga", 0.6667, 0.6667, 0.4073], ["Ga", 0.8333, 1.0, 0.4073], ["Ga", 0.6667, 0.1667, 0.4073], ["Ga", 0.8333, 0.5, 0.4073], ["Ga", 0.0, 0.8333, 0.4073], ["Ga", 1.0, 0.3333, 0.4073], ["N", 0.0, 0.5, 0.3945], ["N", 0.1667, 0.8333, 0.3945], ["N", 0.0, 0.0, 0.3945], ["N", 0.1667, 0.3333, 0.3945], ["N", 0.3333, 0.6667, 0.3945], ["N", 0.3333, 0.1667, 0.3945], ["N", 0.5, 0.5, 0.3945], ["N", 0.6667, 0.8333, 0.3945], ["N", 0.5, 0.0, 0.3945], ["N", 0.6667, 0.3333, 0.3945], ["N", 0.8333, 0.6667, 0.3945], ["N", 0.8333, 0.1667, 0.3945], ["Ga", 0.0, 0.5, 0.3551], ["Ga", 0.1667, 0.8333, 0.3551], ["Ga", 0.0, 0.0, 0.3551], ["Ga", 0.1667, 0.3333, 0.3551], ["Ga", 0.3333, 0.6667, 0.3551], ["Ga", 0.3333, 0.1667, 0.3551], ["Ga", 0.5, 0.5, 0.3551], ["Ga", 0.6667, 0.8333, 0.3551], ["Ga", 0.5, 0.0, 0.3551], ["Ga", 0.6667, 0.3333, 0.3551], ["Ga", 0.8333, 0.6667, 0.3551], ["Ga", 0.8333, 0.1667, 0.3551], ["N", 0.1667, 0.6667, 0.3423], ["N", 0.3333, 1.0, 0.3423], ["N", 0.1667, 0.1667, 0.3423], ["N", 0.3333, 0.5, 0.3423], ["N", 0.5, 0.8333, 0.3423], ["N", 0.5, 0.3333, 0.3423], ["N", 0.6667, 0.6667, 0.3423], ["N", 0.8333, 1.0, 0.3423], ["N", 0.6667, 0.1667, 0.3423], ["N", 0.8333, 0.5, 0.3423], ["N", 0.0, 0.8333, 0.3423], ["N", 1.0, 0.3333, 0.3423], ["H", 0.3333, 1.0, 0.3218], ["H", 0.1667, 0.1667, 0.3218], ["H", 0.3333, 0.5, 0.3218], ["H", 0.5, 0.8333, 0.3218], ["H", 0.6667, 0.6667, 0.3218], ["H", 0.6667, 0.1667, 0.3218], ["H", 0.8333, 0.5, 0.3218], ["H", 0.0, 0.8333, 0.3218], ["H", 1.0, 0.3333, 0.3218], ["Ga", 0.0002, 0.5039, 0.0005], ["Ga", 0.1687, 0.834, 0.0014], ["Ga", 0.0009, 0.9989, 0.0014], ["Ga", 0.1715, 0.3336, 0.0027], ["Ga", 0.337, 0.6642, 0.0008], ["Ga", 0.3352, 0.1643, 0.0007], ["Ga", 0.4996, 0.4954, 0.9994], ["Ga", 0.6649, 0.8332, 0.0006], ["Ga", 0.5019, 0.9978, 0.0003], ["Ga", 0.6685, 0.3344, 0.9996], ["Ga", 0.8329, 0.6669, 0.0001], ["Ga", 0.8411, 0.1724, 0.9977], ["N", 0.1703, 0.667, 0.0127], ["N", 0.3362, 0.9986, 0.0135], ["N", 0.1679, 0.163, 0.0136], ["N", 0.3372, 0.4996, 0.0141], ["N", 0.501, 0.8325, 0.0136], ["N", 0.5001, 0.3311, 0.0135], ["N", 0.6659, 0.6657, 0.0122], ["N", 0.8336, 0.0025, 0.0124], ["N", 0.6715, 0.1658, 0.0115], ["N", 0.8339, 0.5025, 0.0133], ["N", 0.0006, 0.8327, 0.0135], ["N", 0.0033, 0.3376, 0.0128], ["Ga", 0.1672, 0.6664, 0.0521], ["Ga", 0.334, 0.0001, 0.0524], ["Ga", 0.1672, 0.1658, 0.0526], ["Ga", 0.3346, 0.5003, 0.0527], ["Ga", 0.5001, 0.8334, 0.0525], ["Ga", 0.5001, 0.3333, 0.0522], ["Ga", 0.6663, 0.666, 0.0518], ["Ga", 0.833, 0.001, 0.0519], ["Ga", 0.6678, 0.1667, 0.0514], ["Ga", 0.833, 0.5004, 0.0522], ["Ga", 0.9998, 0.833, 0.0525], ["Ga", 0.9998, 0.3338, 0.0521], ["N", 0.0, 0.5, 0.0651], ["N", 0.1667, 0.8333, 0.0651], ["N", 0.0, 0.0, 0.0651], ["N", 0.1667, 0.3333, 0.0651], ["N", 0.3333, 0.6667, 0.0651], ["N", 0.3333, 0.1667, 0.0651], ["N", 0.5, 0.5, 0.0651], ["N", 0.6667, 0.8333, 0.0651], ["N", 0.5, 0.0, 0.0651], ["N", 0.6667, 0.3333, 0.0651], ["N", 0.8333, 0.6667, 0.0651], ["N", 0.8333, 0.1667, 0.0651], ["Ga", 0.0, 0.5, 0.1044], ["Ga", 0.1667, 0.8333, 0.1044], ["Ga", 0.0, 0.0, 0.1044], ["Ga", 0.1667, 0.3333, 0.1044], ["Ga", 0.3333, 0.6667, 0.1044], ["Ga", 0.3333, 0.1667, 0.1044], ["Ga", 0.5, 0.5, 0.1044], ["Ga", 0.6667, 0.8333, 0.1044], ["Ga", 0.5, 0.0, 0.1044], ["Ga", 0.6667, 0.3333, 0.1044], ["Ga", 0.8333, 0.6667, 0.1044], ["Ga", 0.8333, 0.1667, 0.1044], ["N", 0.1667, 0.6667, 0.1173], ["N", 0.3333, 1.0, 0.1173], ["N", 0.1667, 0.1667, 0.1173], ["N", 0.3333, 0.5, 0.1173], ["N", 0.5, 0.8333, 0.1173], ["N", 0.5, 0.3333, 0.1173], ["N", 0.6667, 0.6667, 0.1173], ["N", 0.8333, 1.0, 0.1173], ["N", 0.6667, 0.1667, 0.1173], ["N", 0.8333, 0.5, 0.1173], ["N", 0.0, 0.8333, 0.1173], ["N", 1.0, 0.3333, 0.1173], ["Ga", 0.1667, 0.6667, 0.1566], ["Ga", 0.3333, 1.0, 0.1566], ["Ga", 0.1667, 0.1667, 0.1566], ["Ga", 0.3333, 0.5, 0.1566], ["Ga", 0.5, 0.8333, 0.1566], ["Ga", 0.5, 0.3333, 0.1566], ["Ga", 0.6667, 0.6667, 0.1566], ["Ga", 0.8333, 1.0, 0.1566], ["Ga", 0.6667, 0.1667, 0.1566], ["Ga", 0.8333, 0.5, 0.1566], ["Ga", 0.0, 0.8333, 0.1566], ["Ga", 1.0, 0.3333, 0.1566], ["N", 0.0, 0.5, 0.1695], ["N", 0.1667, 0.8333, 0.1695], ["N", 0.0, 0.0, 0.1695], ["N", 0.1667, 0.3333, 0.1695], ["N", 0.3333, 0.6667, 0.1695], ["N", 0.3333, 0.1667, 0.1695], ["N", 0.5, 0.5, 0.1695], ["N", 0.6667, 0.8333, 0.1695], ["N", 0.5, 0.0, 0.1695], ["N", 0.6667, 0.3333, 0.1695], ["N", 0.8333, 0.6667, 0.1695], ["N", 0.8333, 0.1667, 0.1695], ["Ga", 0.0, 0.5, 0.2088], ["Ga", 0.1667, 0.8333, 0.2088], ["Ga", 0.0, 0.0, 0.2088], ["Ga", 0.1667, 0.3333, 0.2088], ["Ga", 0.3333, 0.6667, 0.2088], ["Ga", 0.3333, 0.1667, 0.2088], ["Ga", 0.5, 0.5, 0.2088], ["Ga", 0.6667, 0.8333, 0.2088], ["Ga", 0.5, 0.0, 0.2088], ["Ga", 0.6667, 0.3333, 0.2088], ["Ga", 0.8333, 0.6667, 0.2088], ["Ga", 0.8333, 0.1667, 0.2088], ["N", 0.1667, 0.6667, 0.2217], ["N", 0.3333, 1.0, 0.2217], ["N", 0.1667, 0.1667, 0.2217], ["N", 0.3333, 0.5, 0.2217], ["N", 0.5, 0.8333, 0.2217], ["N", 0.5, 0.3333, 0.2217], ["N", 0.6667, 0.6667, 0.2217], ["N", 0.8333, 1.0, 0.2217], ["N", 0.6667, 0.1667, 0.2217], ["N", 0.8333, 0.5, 0.2217], ["N", 0.0, 0.8333, 0.2217], ["N", 1.0, 0.3333, 0.2217], ["H", 0.3333, 1.0, 0.2422], ["H", 0.1667, 0.1667, 0.2422], ["H", 0.3333, 0.5, 0.2422], ["H", 0.5, 0.8333, 0.2422], ["H", 0.6667, 0.6667, 0.2422], ["H", 0.6667, 0.1667, 0.2422], ["H", 0.8333, 0.5, 0.2422], ["H", 0.0, 0.8333, 0.2422], ["H", 1.0, 0.3333, 0.2422], ["Ga", 0.9053, 0.492, 0.6741], ["O", 0.6143, 0.5785, 0.7918], ["Ga", 0.9443, 0.3799, 0.94], ["O", 0.7823, 0.3607, 0.6439], ["Ga", 0.2239, 0.783, 0.6991], ["O", 0.0192, 0.833, 0.7389], ["O", 0.7149, 0.4353, 0.7555], ["O", 0.3641, 0.4644, 0.9123], ["O", 0.7577, 0.8541, 0.7583], ["O", 0.5019, 0.3703, 0.8608], ["Ga", 0.4728, 0.2213, 0.8804], ["O", 0.8376, 0.652, 0.6008], ["Ba", 0.1002, 0.957, 0.8922], ["O", 0.984, 0.0045, 0.9639], ["O", 0.0692, 0.6064, 0.7001], ["Ga", 0.0426, 0.1795, 0.9484], ["Ga", 0.8079, 0.2165, 0.6351], ["Ba", 0.3078, 0.2744, 0.829], ["O", 0.1269, 0.0943, 0.648], ["Ga", 0.5005, 0.8208, 0.945], ["O", 0.3447, 0.7837, 0.6717], ["O", 0.4294, 0.2694, 0.7861], ["O", 0.3892, 0.852, 0.8611], ["O", 0.0401, 0.6154, 0.8321], ["O", 0.3334, 0.9767, 0.9125], ["Ba", 0.6388, 0.558, 0.8933], ["O", 0.3203, 0.7051, 0.6017], ["Ba", 0.9115, 0.139, 0.7017], ["O", 0.594, 0.7055, 0.6683], ["O", 0.014, 0.8728, 0.8451], ["O", 0.7151, 0.0994, 0.7325], ["O", 0.9567, 0.7459, 0.7903], ["Ga", 0.7376, 0.1746, 0.8964], ["Ba", 0.3238, 0.2686, 0.6776], ["O", 0.1648, 0.8386, 0.964], ["O", 0.7393, 0.0815, 0.6597], ["Ga", 0.7087, 0.0049, 0.7616], ["O", 0.6479, 0.9863, 0.9114], ["O", 0.9841, 0.5269, 0.9636], ["O", 0.8482, 0.1157, 0.8772], ["Ga", 0.6916, 0.7543, 0.7015], ["O", 0.7635, 0.4281, 0.6985], ["O", 0.4856, 0.0378, 0.6005], ["O", 0.9558, 0.6293, 0.6479], ["Ga", 0.9401, 0.8707, 0.7679], ["O", 0.8534, 0.7054, 0.9628], ["O", 0.4047, 0.7654, 0.9141], ["Ga", 0.6108, 0.4125, 0.7857], ["O", 0.7774, 0.5969, 0.8479], ["O", 0.0101, 0.7022, 0.9119], ["O", 0.2926, 0.507, 0.6858], ["Ga", 0.9234, 0.0608, 0.805], ["O", 0.4253, 0.6106, 0.759], ["Ba", 0.979, 0.5716, 0.7525], ["O", 0.0371, 0.9867, 0.5981], ["O", 0.3219, 0.0851, 0.86], ["Ga", 0.8515, 0.4961, 0.8336], ["O", 0.6727, 0.8086, 0.6009], ["Ga", 0.434, 0.7649, 0.7439], ["Ga", 0.0043, 0.6899, 0.9468], ["Ba", 0.1699, 0.5092, 0.6322], ["O", 0.0912, 0.174, 0.9142], ["O", 0.0824, 0.3861, 0.7329], ["Ga", 0.0721, 0.7891, 0.8196], ["O", 0.6935, 0.7948, 0.8644], ["Ga", 0.3836, 0.9875, 0.8396], ["Ga", 0.0519, 0.9373, 0.7084], ["O", 0.4719, 0.9555, 0.9636], ["Ga", 0.7526, 0.9295, 0.8899], ["O", 0.5457, 0.7931, 0.7133], ["O", 0.8334, 0.8601, 0.9131], ["O", 0.8721, 0.8759, 0.6929], ["O", 0.5221, 0.8953, 0.7711], ["Ba", 0.5345, 0.8015, 0.8196], ["O", 0.4797, 0.4644, 0.9626], ["Ba", 0.3777, 0.0309, 0.7679], ["Ga", 0.4342, 0.6887, 0.6842], ["Ga", 0.1224, 0.4683, 0.701], ["O", 0.133, 0.1255, 0.7133], ["O", 0.8389, 0.344, 0.9106], ["O", 0.3712, 0.6527, 0.9647], ["Ga", 0.8222, 0.7781, 0.8401], ["O", 0.9772, 0.4814, 0.6], ["Ga", 0.8265, 0.8487, 0.9486], ["Ba", 0.5441, 0.8819, 0.6297], ["O", 0.7945, 0.8818, 0.8146], ["Ba", 0.251, 0.3063, 0.7506], ["O", 0.7941, 0.1184, 0.7931], ["O", 0.1818, 0.914, 0.6883], ["Ba", 0.8479, 0.8303, 0.6367], ["O", 0.65, 0.3547, 0.6], ["O", 0.2957, 0.7984, 0.7332], ["O", 0.6499, 0.6104, 0.7256], ["Ga", 0.8465, 0.5094, 0.6183], ["O", 0.9932, 0.3771, 0.673], ["O", 0.8976, 0.2132, 0.9607], ["Ga", 0.506, 0.3169, 0.9489], ["O", 0.8217, 0.15, 0.6032], ["O", 0.1375, 0.3891, 0.8689], ["Ba", 0.2146, 0.9101, 0.6374], ["Ba", 0.5882, 0.1473, 0.6929], ["O", 0.3338, 0.1824, 0.6004], ["O", 0.8461, 0.3159, 0.8437], ["Ga", 0.3244, 0.486, 0.9468], ["Ga", 0.5023, 0.2001, 0.6161], ["O", 0.1248, 0.4431, 0.9278], ["Ga", 0.7204, 0.207, 0.8155], ["O", 0.5442, 0.0635, 0.819], ["O", 0.5725, 0.1251, 0.8798], ["O", 0.4487, 0.1493, 0.6502], ["Ga", 0.9714, 0.2584, 0.8541], ["O", 0.6639, 0.8374, 0.9626], ["O", 0.1941, 0.3221, 0.9665], ["O", 0.3542, 0.1471, 0.9637], ["O", 0.7326, 0.3775, 0.8067], ["O", 0.0343, 0.0575, 0.7779], ["Ga", 0.4591, 0.9325, 0.8948], ["Ga", 0.1566, 0.156, 0.6141], ["Ga", 0.6137, 0.6599, 0.7603], ["Ga", 0.1824, 0.356, 0.9018], ["O", 0.6662, 0.341, 0.9638], ["O", 0.0375, 0.193, 0.8283], ["O", 0.258, 0.9014, 0.8118], ["Ga", 0.6421, 0.435, 0.7228], ["Ba", 0.1576, 0.6319, 0.883], ["O", 0.4692, 0.2843, 0.7182], ["Ga", 0.3308, 0.9816, 0.9481], ["O", 0.1685, 0.3176, 0.6016], ["O", 0.5067, 0.2993, 0.9138]]}, "definitions": "The barrier for holes is the channel's valence edge less the insulator's, and that for electrons is the insulator's conduction edge less the channel's. By our own rule, the glass's valence edge passes over one filled level for every 20 anions, which in oxides usually puts it 0.2 to 0.7 eV under the highest, and with nitrogen can put it further. Its conduction edge passes over up to as many empty levels that are spread over fewer than ten atoms.", "run_times": ["r²SCAN and HSE06 on the channel's crystal (4 atoms): 11 s on 16 vCPUs (Intel Xeon).", "melt, quench and vibrations of the glass with PET-MAD, 6 runs (113 atoms): 2,467 to 2,678 s each on 4 vCPUs (AMD EPYC).", "r²SCAN relaxation of the glass in the DFT code, 6 runs (113 atoms): 236 to 598 s each on 16 vCPUs (AMD EPYC, Intel Xeon).", "levels of the glass in the DFT code, once with HSE06 and twice with dielectric-dependent PBE0, 6 runs (113 atoms): 511 to 1,018 s each on 16 vCPUs (AMD EPYC, Intel Xeon).", "melt and quench of the insulator on the channel with PET-MAD, 10 runs (297 atoms): 653 to 1,509 s each on 16 vCPUs (AMD EPYC).", "r²SCAN relaxation of the stack in the DFT code, 10 runs (387 atoms): 439 to 1,197 s each on 16 vCPUs (Intel Xeon)."]}